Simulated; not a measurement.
{"series": "HfO2 with 2n La on cation sites and n anion vacancies, in a cell of 32 formula units, stress-free", "what_changes": "the number n", "about": "These values are gathered from the members' own records, and the series may have further members that aren't given here. A pair of members is compared in the methods that have both. The methods disagree on it if two put it in opposite orders, each by more than any stated margin, and it's otherwise too close to tell if one is within that margin. Signs are counted likewise. A percentage is null where the mean size is within the margin. Agreement between methods doesn't show that they're right.", "quantities": [{"quantity": "the monoclinic (P2₁/c) phase's energy over the polar phase's, in meV per formula unit", "methods_and_checks": ["DFT, from structures that the learned potential PET-MAD proposed. Each semilocal functional has its own relaxations, and any other method is a single point on those of r²SCAN+rVV10. The nearest checks against measurements follow, for r²SCAN+rVV10. The tetragonal phase's energy over the monoclinic's at 0 K, against the heats of that change in hot HfO2 and ZrO2: 28% too high on 2 values (mark 30%); the change is 98% off. This missed our marks. Whether the dopants with which one lab found a high remanent polarisation (Y, La, Sr, Ba, Nd, Sm and Er) favour polar over monoclinic HfO2, at 6.25%, more than those with a low one (Al, Ga, In, Mg, Co and Ni): 42 of 42 pairs go the right way. This met our marks. The order within either group wasn't tested. Which way HfO2's phases move with more Y, Sr, Ba, Mg or Ce, against experiment: 5 of 6 go the right way. This met our marks. The wrong one is Mg's."], "members": [{"member": "n = 0 (Hf32O64)", "r²SCAN+rVV10": -44.2, "r²SCAN": -61.7, "PBEsol": -60.8, "LDA": -49.6, "HSE06": -69.3, "RPA@r²SCAN": -45.1}, {"member": "n = 1 (Hf30La2O63)", "r²SCAN+rVV10": -16.8, "r²SCAN": -32.2, "PBEsol": -32.6, "LDA": -21.3, "HSE06": -39.8}, {"member": "n = 2 (Hf28La4O62)", "r²SCAN": -18.7, "PBEsol": -17.4, "LDA": -2.9, "HSE06": -29.4}, {"member": "n = 3 (Hf26La6O61)", "note": "Its own record lists a doubt. The cell that is listed as the polar phase is strongly distorted, and lies 28% of the way to another variant of itself.", "r²SCAN": 0.8, "PBEsol": 4.3, "LDA": 21.7, "HSE06": -7.5}]}, {"quantity": "the tetragonal (P4₂/nmc) phase's energy over the polar phase's, in meV per formula unit", "methods_and_checks": ["DFT, from structures that the learned potential PET-MAD proposed. Each semilocal functional has its own relaxations, and any other method is a single point on those of r²SCAN+rVV10. The nearest checks against measurements follow, for r²SCAN+rVV10. The tetragonal phase's energy over the monoclinic's at 0 K, against the heats of that change in hot HfO2 and ZrO2: 28% too high on 2 values (mark 30%); the change is 98% off. This missed our marks. Whether the dopants with which one lab found a high remanent polarisation (Y, La, Sr, Ba, Nd, Sm and Er) favour polar over monoclinic HfO2, at 6.25%, more than those with a low one (Al, Ga, In, Mg, Co and Ni): 42 of 42 pairs go the right way. This met our marks. The order within either group wasn't tested. Which way HfO2's phases move with more Y, Sr, Ba, Mg or Ce, against experiment: 5 of 6 go the right way. This met our marks. The wrong one is Mg's."], "members": [{"member": "n = 0 (Hf32O64)", "r²SCAN+rVV10": 81.3, "r²SCAN": 82.7, "PBEsol": 75.3, "LDA": 68.3, "HSE06": 77.2, "RPA@r²SCAN": 74.4}, {"member": "n = 1 (Hf30La2O63)", "note": "Its own record lists a doubt. The cell that is listed as tetragonal is so only on average. It has distorted with the cell's own period, and only 46% of the Hf and Zr that could have eight bonds keep them. An undistorted tetragonal phase would lie higher.", "r²SCAN+rVV10": 32.9, "r²SCAN": 33.5, "PBEsol": 27.5, "LDA": 21.4, "HSE06": 27.6}, {"member": "n = 2 (Hf28La4O62)", "note": "In r²SCAN+rVV10 the tetragonal cell is nearer to the cubic phase than to the tetragonal one. Its own record lists a doubt. The cell that is listed as tetragonal is so only on average. It has distorted with the cell's own period, and only 48% of the Hf and Zr that could have eight bonds keep them. An undistorted tetragonal phase would lie higher.", "r²SCAN": -9.6, "PBEsol": -16.0, "LDA": -25.6, "HSE06": -15.1}, {"member": "n = 3 (Hf26La6O61)", "note": "Its own record lists a doubt. The cell that is listed as the polar phase is strongly distorted, and lies 28% of the way to another variant of itself. The cell that is listed as tetragonal is so only on average. It has distorted with the cell's own period, and only 12% of the Hf and Zr that could have eight bonds keep them. An undistorted tetragonal phase would lie higher.", "r²SCAN": -44.3, "PBEsol": -43.4, "LDA": -48.6, "HSE06": -45.8}]}, {"quantity": "the polar phase's gap, in eV", "methods_and_checks": ["DFT, from structures that the learned potential PET-MAD proposed. Each semilocal functional has its own relaxations, and any other method is a single point on those of r²SCAN+rVV10. The gap counts a defect's level. The nearest checks against measurements follow. The HSE06 gap, against a film of Hf0.5Zr0.5O2: 6% too high on 1 value (mark 10%). This met our marks."], "members": [{"member": "n = 0 (Hf32O64)", "r²SCAN+rVV10": 4.98, "r²SCAN": 4.98, "PBEsol": 4.38, "LDA": 4.37, "HSE06": 6.14, "G₀W₀@r²SCAN": 6.47}, {"member": "n = 1 (Hf30La2O63)", "r²SCAN+rVV10": 3.98, "r²SCAN": 4.03, "PBEsol": 3.51, "LDA": 3.48, "HSE06": 5.05}, {"member": "n = 2 (Hf28La4O62)", "r²SCAN+rVV10": 4.49, "r²SCAN": 4.52, "PBEsol": 3.98, "LDA": 3.92, "HSE06": 5.64}, {"member": "n = 3 (Hf26La6O61)", "note": "Its own record lists a doubt. The cell that is listed as the polar phase is strongly distorted, and lies 28% of the way to another variant of itself.", "r²SCAN+rVV10": 4.06, "r²SCAN": 4.14, "PBEsol": 3.68, "LDA": 3.61, "HSE06": 5.23}], "agreement": {"margin": 0.03, "all methods": {"on_each_member's_sign": {"agree": 4, "disagree": 0}, "on_each_pair's_order": {"agree": 6, "disagree": 0}}, "r²SCAN against r²SCAN+rVV10": {"on_each_member's_sign": {"agree": 4, "disagree": 0}, "on_each_pair's_order": {"agree": 6, "disagree": 0}, "mean_difference": 0.04, "mean_absolute_difference_as_percent_of_the_mean_size": 0.9, "mean_absolute_difference_in_changes_between_members_as_percent_of_their_mean_size": 7.6}, "PBEsol against r²SCAN+rVV10": {"on_each_member's_sign": {"agree": 4, "disagree": 0}, "on_each_pair's_order": {"agree": 6, "disagree": 0}, "mean_difference": -0.49, "mean_absolute_difference_as_percent_of_the_mean_size": 11.2, "mean_absolute_difference_in_changes_between_members_as_percent_of_their_mean_size": 20.4}, "LDA against r²SCAN+rVV10": {"on_each_member's_sign": {"agree": 4, "disagree": 0}, "on_each_pair's_order": {"agree": 6, "disagree": 0}, "mean_difference": -0.533, "mean_absolute_difference_as_percent_of_the_mean_size": 12.2, "mean_absolute_difference_in_changes_between_members_as_percent_of_their_mean_size": 16.0}, "HSE06 against r²SCAN+rVV10": {"on_each_member's_sign": {"agree": 4, "disagree": 0}, "on_each_pair's_order": {"agree": 6, "disagree": 0}, "mean_difference": 1.14, "mean_absolute_difference_as_percent_of_the_mean_size": 26.0, "mean_absolute_difference_in_changes_between_members_as_percent_of_their_mean_size": 9.0}}}, {"quantity": "the barrier to uniform reversal by the tetragonal structure, in meV per formula unit", "methods_and_checks": ["DFT, from structures that the learned potential PET-MAD proposed. Each semilocal functional has its own relaxations, and any other method is a single point on those of r²SCAN+rVV10. A barrier is its top over the starting state, so it leaves out the larger climb from any lower structure on the way. Barriers have no measured values. The nearest checks against measurements follow, for r²SCAN+rVV10. The steepest slope of a uniform reversal's energy against its polarisation, on the route where it's least, against the coercive fields along c of (111) HfO2 films with Ce, Y or Zr: 7.7 times as large on 5 values (mark 50%). This missed our marks. Films switch by nuclei and moving walls."], "members": [{"member": "n = 0 (Hf32O64)", "r²SCAN+rVV10": 85.6, "r²SCAN": 84.6, "PBEsol": 79.8, "LDA": 78.9, "HSE06": 80.2, "RPA@r²SCAN": 83.9}, {"member": "n = 1 (Hf30La2O63)", "r²SCAN+rVV10": 71.4, "r²SCAN": 68.2, "PBEsol": 63.0, "LDA": 63.7, "HSE06": 62.1}, {"member": "n = 2 (Hf28La4O62)", "note": "No value, as the reversed state relaxed to a structure nearer to the tetragonal phase."}, {"member": "n = 3 (Hf26La6O61)", "note": "No value, as the reversed state relaxed to a structure nearer to the cubic phase."}], "agreement": {"margin": 2.0, "all methods": {"on_each_member's_sign": {"agree": 2, "disagree": 0}, "on_each_pair's_order": {"agree": 1, "disagree": 0}}, "r²SCAN against r²SCAN+rVV10": {"on_each_member's_sign": {"agree": 2, "disagree": 0}, "on_each_pair's_order": {"agree": 1, "disagree": 0}, "mean_difference": -2.1, "mean_absolute_difference_as_percent_of_the_mean_size": 2.7, "mean_absolute_difference_in_changes_between_members_as_percent_of_their_mean_size": 15.5}, "PBEsol against r²SCAN+rVV10": {"on_each_member's_sign": {"agree": 2, "disagree": 0}, "on_each_pair's_order": {"agree": 1, "disagree": 0}, "mean_difference": -7.1, "mean_absolute_difference_as_percent_of_the_mean_size": 9.0, "mean_absolute_difference_in_changes_between_members_as_percent_of_their_mean_size": 18.3}, "LDA against r²SCAN+rVV10": {"on_each_member's_sign": {"agree": 2, "disagree": 0}, "on_each_pair's_order": {"agree": 1, "disagree": 0}, "mean_difference": -7.2, "mean_absolute_difference_as_percent_of_the_mean_size": 9.2, "mean_absolute_difference_in_changes_between_members_as_percent_of_their_mean_size": 7.0}, "HSE06 against r²SCAN+rVV10": {"on_each_member's_sign": {"agree": 2, "disagree": 0}, "on_each_pair's_order": {"agree": 1, "disagree": 0}, "mean_difference": -7.35, "mean_absolute_difference_as_percent_of_the_mean_size": 9.4, "mean_absolute_difference_in_changes_between_members_as_percent_of_their_mean_size": 27.5}}}, {"quantity": "the barrier to uniform reversal across the cation planes, in meV per formula unit", "methods_and_checks": ["DFT, from structures that the learned potential PET-MAD proposed. Each semilocal functional has its own relaxations, and any other method is a single point on those of r²SCAN+rVV10. A barrier is its top over the starting state, so it leaves out the larger climb from any lower structure on the way. Barriers have no measured values. The nearest checks against measurements follow, for r²SCAN+rVV10. The steepest slope of a uniform reversal's energy against its polarisation, on the route where it's least, against the coercive fields along c of (111) HfO2 films with Ce, Y or Zr: 7.7 times as large on 5 values (mark 50%). This missed our marks. Films switch by nuclei and moving walls."], "members": [{"member": "n = 0 (Hf32O64)", "r²SCAN+rVV10": 167.7, "r²SCAN": 182.0, "PBEsol": 170.5, "LDA": 166.2, "HSE06": 200.1, "RPA@r²SCAN": 180.2}, {"member": "n = 1 (Hf30La2O63)", "r²SCAN+rVV10": 153.4, "r²SCAN": 164.4, "PBEsol": 153.2, "LDA": 150.8, "HSE06": 179.6}, {"member": "n = 2 (Hf28La4O62)", "note": "Its own record lists a doubt. On the route across the cation planes, in r²SCAN+rVV10, r²SCAN, PBEsol and LDA, an atom ends on another site than its own, as when it fills a vacancy. That hop is part of the route's energies and of the charge that it moves.", "r²SCAN+rVV10": 184.9, "r²SCAN": 188.6, "PBEsol": 178.2, "LDA": 185.1, "HSE06": 200.4}, {"member": "n = 3 (Hf26La6O61)", "note": "No value, as the reversed state relaxed to a structure nearer to the tetragonal phase."}], "agreement": {"margin": 2.0, "all methods": {"on_each_member's_sign": {"agree": 3, "disagree": 0}, "on_each_pair's_order": {"agree": 2, "disagree": 0, "too_close_to_tell": 1}}, "r²SCAN against r²SCAN+rVV10": {"on_each_member's_sign": {"agree": 3, "disagree": 0}, "on_each_pair's_order": {"agree": 3, "disagree": 0}, "mean_difference": 9.67, "mean_absolute_difference_as_percent_of_the_mean_size": 5.7, "mean_absolute_difference_in_changes_between_members_as_percent_of_their_mean_size": 33.7}, "PBEsol against r²SCAN+rVV10": {"on_each_member's_sign": {"agree": 3, "disagree": 0}, "on_each_pair's_order": {"agree": 3, "disagree": 0}, "mean_difference": -1.37, "mean_absolute_difference_as_percent_of_the_mean_size": 1.9, "mean_absolute_difference_in_changes_between_members_as_percent_of_their_mean_size": 30.2}, "LDA against r²SCAN+rVV10": {"on_each_member's_sign": {"agree": 3, "disagree": 0}, "on_each_pair's_order": {"agree": 3, "disagree": 0}, "mean_difference": -1.3, "mean_absolute_difference_as_percent_of_the_mean_size": 0.8, "mean_absolute_difference_in_changes_between_members_as_percent_of_their_mean_size": 8.9}, "HSE06 against r²SCAN+rVV10": {"on_each_member's_sign": {"agree": 3, "disagree": 0}, "on_each_pair's_order": {"agree": 2, "disagree": 0, "too_close_to_tell": 1}, "mean_difference": 24.7, "mean_absolute_difference_as_percent_of_the_mean_size": 14.6, "mean_absolute_difference_in_changes_between_members_as_percent_of_their_mean_size": 53.7}}}, {"quantity": "the barrier on the lowest free path found, in meV per formula unit", "methods_and_checks": ["DFT, from structures that the learned potential PET-MAD proposed. Each semilocal functional has its own relaxations, and any other method is a single point on those of r²SCAN+rVV10. A barrier is its top over the starting state, so it leaves out the larger climb from any lower structure on the way. On a free path the rows of atoms needn't reverse in step, so its barrier depends on the cell's size. The main method is r²SCAN+rVV10. The other methods have only the saddle that is highest in the main one. Barriers have no measured values. The nearest checks against measurements follow, for r²SCAN+rVV10. The steepest slope of a uniform reversal's energy against its polarisation, on the route where it's least, against the coercive fields along c of (111) HfO2 films with Ce, Y or Zr: 7.7 times as large on 5 values (mark 50%). This missed our marks. Films switch by nuclei and moving walls."], "members": [{"member": "n = 0 (Hf32O64)", "r²SCAN+rVV10": 60.9, "r²SCAN": 65.4, "PBEsol": 60.0, "LDA": 59.7}, {"member": "n = 1 (Hf30La2O63)", "r²SCAN+rVV10": 43.8, "r²SCAN": 49.4, "PBEsol": 44.7, "LDA": 42.6}, {"member": "n = 2 (Hf28La4O62)", "note": "Not every route had a reversed state to search towards. The free path began as the route across the cation planes. Its own record lists a doubt. On the route across the cation planes, in r²SCAN+rVV10, r²SCAN, PBEsol and LDA, an atom ends on another site than its own, as when it fills a vacancy. That hop is part of the route's energies and of the charge that it moves.", "r²SCAN+rVV10": 88.8, "r²SCAN": 86.8, "PBEsol": 84.5, "LDA": 92.1, "HSE06": 88.0}, {"member": "n = 3 (Hf26La6O61)", "note": "No value, for a reason that its own record gives."}]}, {"quantity": "the polarisation that reverses by the tetragonal structure, in μC/cm²", "methods_and_checks": ["DFT, from structures that the learned potential PET-MAD proposed. Each semilocal functional has its own relaxations, and any other method is a single point on those of r²SCAN+rVV10. The nearest checks against measurements follow, for r²SCAN+rVV10. The polarisation by the tetragonal route, against spontaneous ones inferred from Y-doped HfO2 films: 12% off on 3 values (mark 20%). This met our marks. That polarisation, against √3 times the remanent one of (111) HfO2 films with Ce, Y or Zr: 2.1 times as large on 5 values (mark 20%); the changes are 46% off; 2 of 2 go the right way. This missed our marks. A remanent value counts only the part of a film that is polar and switches."], "members": [{"member": "n = 0 (Hf32O64)", "r²SCAN+rVV10": 53.9, "r²SCAN": 52.2, "PBEsol": 54.4, "LDA": 56.9}, {"member": "n = 1 (Hf30La2O63)", "r²SCAN+rVV10": 47.8, "r²SCAN": 46.0, "PBEsol": 48.0, "LDA": 50.2}, {"member": "n = 2 (Hf28La4O62)", "note": "No value, as the reversed state relaxed to a structure nearer to the tetragonal phase."}, {"member": "n = 3 (Hf26La6O61)", "note": "No value, as the reversed state relaxed to a structure nearer to the cubic phase."}], "agreement": {"margin": 0.3, "all methods": {"on_each_member's_sign": {"agree": 2, "disagree": 0}, "on_each_pair's_order": {"agree": 1, "disagree": 0}}, "r²SCAN against r²SCAN+rVV10": {"on_each_member's_sign": {"agree": 2, "disagree": 0}, "on_each_pair's_order": {"agree": 1, "disagree": 0}, "mean_difference": -1.75, "mean_absolute_difference_as_percent_of_the_mean_size": 3.4, "mean_absolute_difference_in_changes_between_members_as_percent_of_their_mean_size": 1.6}, "PBEsol against r²SCAN+rVV10": {"on_each_member's_sign": {"agree": 2, "disagree": 0}, "on_each_pair's_order": {"agree": 1, "disagree": 0}, "mean_difference": 0.35, "mean_absolute_difference_as_percent_of_the_mean_size": 0.7, "mean_absolute_difference_in_changes_between_members_as_percent_of_their_mean_size": 4.9}, "LDA against r²SCAN+rVV10": {"on_each_member's_sign": {"agree": 2, "disagree": 0}, "on_each_pair's_order": {"agree": 1, "disagree": 0}, "mean_difference": 2.7, "mean_absolute_difference_as_percent_of_the_mean_size": 5.3, "mean_absolute_difference_in_changes_between_members_as_percent_of_their_mean_size": 9.8}}}, {"quantity": "the polarisation that reverses across the cation planes, in μC/cm²", "methods_and_checks": ["DFT, from structures that the learned potential PET-MAD proposed. Each semilocal functional has its own relaxations, and any other method is a single point on those of r²SCAN+rVV10. The nearest checks against measurements follow, for r²SCAN+rVV10. The polarisation by the tetragonal route, against spontaneous ones inferred from Y-doped HfO2 films: 12% off on 3 values (mark 20%). This met our marks. That polarisation, against √3 times the remanent one of (111) HfO2 films with Ce, Y or Zr: 2.1 times as large on 5 values (mark 20%); the changes are 46% off; 2 of 2 go the right way. This missed our marks. A remanent value counts only the part of a film that is polar and switches."], "members": [{"member": "n = 0 (Hf32O64)", "r²SCAN+rVV10": 68.2, "r²SCAN": 69.3, "PBEsol": 67.7, "LDA": 67.4}, {"member": "n = 1 (Hf30La2O63)", "r²SCAN+rVV10": 66.2, "r²SCAN": 67.7, "PBEsol": 66.5, "LDA": 66.2}, {"member": "n = 2 (Hf28La4O62)", "note": "Its own record lists a doubt. On the route across the cation planes, in r²SCAN+rVV10, r²SCAN, PBEsol and LDA, an atom ends on another site than its own, as when it fills a vacancy. That hop is part of the route's energies and of the charge that it moves.", "r²SCAN+rVV10": 74.2, "r²SCAN": 74.9, "PBEsol": 74.5, "LDA": 75.0}, {"member": "n = 3 (Hf26La6O61)", "note": "No value, as the reversed state relaxed to a structure nearer to the tetragonal phase."}], "agreement": {"margin": 0.3, "all methods": {"on_each_member's_sign": {"agree": 3, "disagree": 0}, "on_each_pair's_order": {"agree": 3, "disagree": 0}}, "r²SCAN against r²SCAN+rVV10": {"on_each_member's_sign": {"agree": 3, "disagree": 0}, "on_each_pair's_order": {"agree": 3, "disagree": 0}, "mean_difference": 1.1, "mean_absolute_difference_as_percent_of_the_mean_size": 1.6, "mean_absolute_difference_in_changes_between_members_as_percent_of_their_mean_size": 10.0}, "PBEsol against r²SCAN+rVV10": {"on_each_member's_sign": {"agree": 3, "disagree": 0}, "on_each_pair's_order": {"agree": 3, "disagree": 0}, "mean_difference": 0.0333, "mean_absolute_difference_as_percent_of_the_mean_size": 0.5, "mean_absolute_difference_in_changes_between_members_as_percent_of_their_mean_size": 10.0}, "LDA against r²SCAN+rVV10": {"on_each_member's_sign": {"agree": 3, "disagree": 0}, "on_each_pair's_order": {"agree": 3, "disagree": 0}, "mean_difference": 0.0, "mean_absolute_difference_as_percent_of_the_mean_size": 0.8, "mean_absolute_difference_in_changes_between_members_as_percent_of_their_mean_size": 20.0}}}]}